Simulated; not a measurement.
{"property": "capture of carriers at a defect's level", "host": "β-Si₃N₄", "formula": "Si3N4", "space_group": "P6_3/m", "defect": "C on a site of N next to an interstitial O", "symbol": "C_N–O_i", "level": "(+2/+1)", "lies_on": "site 1 of N's 2 kinds (3 Si at a mean 1.73 Å in the crystal)", "method": "Every value is calculated by DFT, and not measured, in our plane-wave PAW DFT code. Each is under its method's name: the screened hybrid HSE06; DD-r²SCAN, which is r²SCAN with a share of 1/ε∞ = 0.248 of unscreened exact exchange; the middle-range hybrid HISS; or plain r²SCAN, whose gap is too narrow. The cell has 168 sites, on r²SCAN's lattice, with one mean-value k-point and smooth cutoffs centred on 510 eV (HSE06 and HISS) and 540 eV (DD-r²SCAN and r²SCAN). Each charge's start came from a search of many sites, shapes and spins in r²SCAN and HSE06, on an earlier build. HSE06 relaxed those starts. To find two states that a downhill path joins, one charge's structure is then given the other charge and relaxed. Each method relaxed both states at those spins, and followed each along the line through the minima, with closed shells kept unpolarised. Lower electronic states were searched for at both minima's structures, and not at the other points. The points take a looser SCF tolerance than the default, which moved a test's energy by under 0.2 meV. Where the carrier leaves its orbital on the defect, the difference of the two curves is extended as a straight line. Levels have Kumagai and Oba's correction (Phys. Rev. B 89, 195205), and count from that method's own band edges. The ions beyond the cell are added, as a second vibration that a point charge displaces, to the relaxation energies, Huang–Rhys factors, light, barriers and cross-sections. Cross-sections follow Alkauskas, Yan and Van de Walle (Phys. Rev. B 90, 075202), on each method's anharmonic curves. All take HSE06's electron–phonon coupling with the bands within 26 meV of the edge, uncorrected for the cell's charge, and a point charge's Sommerfeld factor at HSE06's harmonic mean mass. That analysis is by our own code. There is no spin–orbit coupling, dispersion term, vibrational entropy or narrowing of the gap by vibrations.", "lab_check": {"result": "This kind missed most of the marks that were set before it was compared with measurements. Only its levels passed. The figures are HSE06's, mostly for Si, Ge and GaN, and no gate oxide or silicon nitride was checked.", "levels": "Passed in HSE06 and DD-r²SCAN, and missed in the other two. 55 of 57 were found, and missed by 0.13 eV on average (10% of the gap), and by up to 0.67. DD-r²SCAN's missed by 0.13, HISS's by 0.18 and r²SCAN's by 0.28. Differences within a host missed by 0.14 eV, which is 90% of their mean size, though those over 0.2 eV had the right sign in 93% of pairs. The only three in oxides (Ga₂O₃ and ZnO) were all about 0.4 eV too shallow (34 to 71% of their depth). HSE06's gaps of GaN and AlN are 8% too narrow, and the other hybrids' 5 to 16% too wide. Oxides' gaps may be further off.", "relaxation_energies": "Missed. 20 were too large by 0.17 eV on average (53% of the measured mean), as an offset and not a factor, and the other hybrids' were larger still. In GaN about 0.07 eV of that comes from how the measured ones are defined. Changes within a host were good to 28%, and those over 0.1 eV had the right sign in 96% of pairs. Ten phonon energies were 37% too low, largely as they leave out the ions beyond the cell.", "light": "Missed. All 16 energies were too low, by 0.45 eV on average (17%; DD-r²SCAN's missed by 12% and HISS's by 11%) and by up to 1.3 in ZnO, though changes over 0.2 eV within a host all had the right sign. Ten widths in GaN were within 11% on average, but their order was unreliable.", "cross_sections": "Missed badly. 30 of 44 got a value. The 16 that release under three times their relaxation energy were off by a median factor of 10, and by up to 10⁵. The other 14 were off by a median factor of about 6,000, and by up to 10¹⁰ or more, nearly all too low, as were all 7 at attractive centres.", "barriers": "Missed. The cross-sections' own had a value for only 11, which missed by 0.02 eV on average, or as much as their size. Of the 16 classical barriers on the curves, 8 were under 0.1 eV, and the rest were 0.12 to 2.3 eV. So a high barrier or a small cross-section here doesn't show that the real capture is slow."}, "known_error": "A random sample, of 69 levels of 25 defects, was repeated in HSE06 in a cell about twice as large, at one k-point. In gaps over 2 eV the levels moved by 0.3% of the gap on average, the relaxation energies by 1.5% of their mean and the barriers by 5% of theirs. In narrower gaps those were 1.3%, 7% and 27%, the last mostly in a few cases. Cross-sections typically moved under twofold, but at worst by over 10⁵ (in Ge). By the later, fuller set of those repeats, about one in nine distances between the minima, and one in seven Huang–Rhys factors, moved by 10% or more. Searching 26 crossings in all coordinates changed their barriers by about 20% of their mean, and lowered 5 by over 0.1 eV. In a small cell, VASP's HSE06 repeated 172 sums of the two relaxation energies to 0.3% of their mean in the wider gaps, and to 0.5% in the narrower. In one more it ended in another electronic state, and was 55% higher. A barrier that rests on an extended curve is rough. Searching 61 defects again, with three times the random moves, found a lower state at 7 of their 183 stable charges (4%).", "definitions": "Q is the mass-weighted distance along the straight line from the higher charge's minimum (x = 0) to the lower's (x = 1). A charge's relaxation energy is its energy at the other's structure above its own minimum. Its phonon energy is from the cell's curvature along Q about that minimum, and its Huang–Rhys factor counts the phonons in its relaxation. A barrier on the curves is the least classical energy at which the two states meet, with the carrier at its band's edge. Tunnelling or a crossing off the line can make a real activation energy far lower, and a repulsive centre's field adds to it. Marcus's is (released − λ)²/4λ, for the mean relaxation energy λ, where the two are within twofold. A capture is inverted if it releases more than the final charge's relaxation energy. Light's energies are vertical ones, between the level and that band's edge. They're given where they lie in the gap and both charges keep the carrier on the defect, and don't show that it glows. A width is at half height, for a Gaussian. It takes one vibration along the line for all those in the cell, and so is narrower than they would give wherever soft and stiff ones both take part. A cross-section is for direct capture by many phonons alone, into one final structure, and is the coefficient over √(3kT/m), with the density-of-states mass. It leaves out capture through excited or hydrogen-like states, other vibrations, Auger capture and light, so a real one can be far larger. The carrier is taken to be in its band, though many oxides trap holes by themselves. A host's atom between the sites, with an empty site beside it, has sometimes just swung aside by about 1 Å, with its bonds whole. A small v is a vacancy.", "notes_with_values_in_HSE06_unless_they_name_another_method": ["Some of these results are doubtful; see the notes after them."], "band_gap_eV": {"HSE06": 5.77, "DD-r²SCAN": 6.95, "HISS": 6.62, "r²SCAN": 4.99}, "level_above_valence_band_eV": {"HSE06": 0.74, "DD-r²SCAN": 1.38, "HISS": 1.28, "r²SCAN": 0.2}, "distance_between_the_minima_u½Å": {"HSE06": 2.98, "DD-r²SCAN": 2.98, "HISS": 3.04, "r²SCAN": 2.96}, "longest_move_of_an_atom_Å": {"HSE06": 0.31, "DD-r²SCAN": 0.32, "HISS": 0.33, "r²SCAN": 0.32}, "part_of_each_relaxation_energy_from_ions_beyond_the_cell_eV": 0.21, "states": [{"charge": 2, "net_spin_μB": 1, "structure_in_HSE06": "One O lies 0.60 Å from a 3-fold site of N, with 1 C at 1.37 Å and 2 Si at 1.78 to 1.82 Å. One C lies between the sites, with 1 O at 1.37 Å, 1 N at 1.46 Å and 1 Si at 1.86 Å. Those two atoms are 1.37 Å apart.", "relaxation_is_a_rough_one_from_an_extended_curve_in": "HSE06 and r²SCAN", "relaxation_energy_eV": {"HSE06": 1.66, "DD-r²SCAN": 1.8, "HISS": 1.91, "r²SCAN": 1.41}, "phonon_energy_meV": {"HSE06": 41, "DD-r²SCAN": 43, "HISS": 44, "r²SCAN": 41}, "Huang_Rhys_factor": {"HSE06": 37.0, "DD-r²SCAN": 38.0, "HISS": 41.0, "r²SCAN": 31.0}}, {"charge": 1, "net_spin_μB": 0, "structure_in_HSE06": "One O lies 0.77 Å from a 3-fold site of N, with 1 C at 1.41 Å and 2 Si at 1.65 to 1.90 Å. One C lies 0.98 Å from a 3-fold site of N, with 1 O at 1.41 Å, 1 N at 1.57 Å and 2 Si at 1.86 to 1.92 Å. Those two atoms are 1.41 Å apart.", "relaxation_energy_eV": {"HSE06": 1.66, "DD-r²SCAN": 1.75, "HISS": 1.77, "r²SCAN": 1.65}, "phonon_energy_meV": {"HSE06": 58, "DD-r²SCAN": 60, "HISS": 60, "r²SCAN": 58}, "Huang_Rhys_factor": {"HSE06": 27.0, "DD-r²SCAN": 27.0, "HISS": 28.0, "r²SCAN": 26.0}}], "electron_capture": {"reaction": "C_N–O_i(+2) + e⁻ → C_N–O_i(+1)", "centre": "attractive", "energy_released_eV": {"HSE06": 5.03, "DD-r²SCAN": 5.57, "HISS": 5.35, "r²SCAN": 4.78}, "barrier_on_the_curves_eV": {"HSE06": "not found, as the level stops moving", "DD-r²SCAN": "not found, as the level stops moving", "HISS": "not found, as the level stops moving", "r²SCAN": "not found, as the level stops moving"}, "Marcus's_barrier_eV": {"HSE06": 1.71, "DD-r²SCAN": 2.03, "HISS": 1.67, "r²SCAN": 1.73}, "emitted_light_eV": {"HSE06": 3.37, "DD-r²SCAN": 3.82, "HISS": 3.58, "r²SCAN": 3.14}, "its_width_at_0_K_eV": {"HSE06": 0.5, "DD-r²SCAN": 0.51, "HISS": 0.5, "r²SCAN": 0.5}, "no_cross_section": "The curves give none."}, "hole_capture": {"reaction": "C_N–O_i(+1) + h⁺ → C_N–O_i(+2)", "centre": "repulsive", "energy_released_eV": {"HSE06": 0.74, "DD-r²SCAN": 1.38, "HISS": 1.28, "r²SCAN": 0.2}, "barrier_rests_on_an_extended_curve_in": "DD-r²SCAN", "barrier_on_the_curves_eV": {"DD-r²SCAN": 0.05, "HISS": 0.09}, "Marcus's_barrier_eV": {"HSE06": 0.13, "DD-r²SCAN": 0.02, "HISS": 0.04, "r²SCAN": 0.29}, "absorbed_light_that_frees_the_carrier_eV": {"HSE06": 2.39, "DD-r²SCAN": 3.13, "HISS": 3.05, "r²SCAN": 1.85}, "doubts_on_the_cross_section": "The coupling along the line is very weak, as it is where symmetry forbids it, so other vibrations, or a band just past the edge, may carry the capture.", "direct_multiphonon_cross_section_at_300_K_cm²": {"HSE06": 9.4e-23, "DD-r²SCAN": 1.1e-20, "HISS": 3.5e-21, "r²SCAN": "under 1e-24"}, "its_range_among_the_hybrids_in_decades": 2.1, "in_HSE06": {"coupling_eV_per_u½Å": 0.0038, "coupling_taken_at": "C_N–O_i(+2)", "Sommerfeld_factor_at_300_K": 0.00019, "coefficient_at_300_K_cm³_per_s": 1.1e-15, "cross_section_cm²": {"150 K": "under 1e-24", "450 K": 1.2e-21}, "its_activation_energy_near_300_K_eV": 0.17}}, "agreement_between_methods": {"the_level_lies": {"in the gap's lower half": "HSE06, DD-r²SCAN, HISS and r²SCAN"}, "the_electron's_capture_is": {"inverted": "HSE06, DD-r²SCAN, HISS and r²SCAN"}, "the_hole's_capture_is": {"not inverted": "HSE06, DD-r²SCAN, HISS and r²SCAN"}, "range_of_λ_among_the_hybrids_as_percent_of_its_mean": 10}, "atoms_in_HSE06": {"orbital_that_takes_the_carrier": "By Löwdin's projections at x = 0.5 and one k-point, which can make like atoms differ, it has 57% on C1 (mostly p), 8% on N3 (mostly p) and 7% on O1 (mostly p), and 1% on the half of the atoms that is furthest from the defect.", "bonds_and_near_distances_that_change_most_Å_from_+2_to_+1": ["Si2–C1 2.465 → 1.923", "Si1–O1 1.783 → 1.652", "N1–C1 1.458 → 1.575", "Si2–N2 1.678 → 1.760", "Si2–O1 1.815 → 1.897", "N3–Si4 1.765 → 1.709"], "columns": "atom | place at x = 0, in Å from the defect's middle | move to x = 1, in Å | moments at x = 0 and 1, in μB | Bader charges likewise", "nearest_atoms": ["O1 | -0.49 -0.16 -0.45 | -0.21 0.16 -0.05 | 0.08 0.00 | -1.53 -1.49", "C1 | 0.49 0.16 0.45 | -0.06 -0.28 -0.13 | 0.54 0.00 | 0.16 -0.52", "N1 | 0.18 0.05 1.87 | -0.04 -0.02 -0.01 | 0.07 0.00 | -1.93 -1.97", "Si1 | -1.67 1.18 -0.61 | -0.08 0.10 0.01 | 0.02 0.00 | 3.21 3.22", "Si2 | -0.24 -1.95 -0.60 | 0.16 0.15 0.12 | 0.03 0.00 | 3.20 3.18", "Si3 | 1.97 0.89 -0.41 | -0.10 -0.08 -0.02 | 0.04 0.00 | 3.15 3.13", "N2 | -1.00 -2.25 -2.07 | 0.09 0.05 0.09 | 0.01 0.00 | -2.39 -2.38", "N3 | 1.41 -2.36 -0.59 | 0.06 -0.17 -0.02 | 0.03 0.00 | -2.37 -2.40", "Si4 | 2.27 -2.83 -2.06 | 0.03 -0.06 0.00 | 0.00 0.00 | 3.19 3.20"]}, "curves_in_HSE06": {"columns": "x | Q in u½Å | the cell's energy in eV above its own minimum, of C_N–O_i(+2) | of C_N–O_i(+1). Brackets mark a point that the curve leaves out, as one charge's electrons are changing their state there or before it, and a dash one that wasn't obtained.", "points": ["-1.06 | -3.17 | 2.598 | 5.080", "-0.80 | -2.37 | 1.409 | 3.722", "-0.54 | -1.61 | 0.620 | 2.740", "-0.30 | -0.89 | 0.178 | 2.061", "0.00 | 0.00 | 0.000 | 1.452", "0.25 | 0.75 | 0.103 | 1.011", "0.50 | 1.49 | 0.379 | 0.569", "0.75 | 2.24 | 0.811 | 0.178", "1.00 | 2.98 | (1.326) | 0.000", "1.23 | 3.68 | (1.604) | 0.232", "1.37 | 4.08 | – | 0.630", "1.52 | 4.55 | – | 1.437", "1.67 | 4.99 | – | 2.645"]}, "host_crystal": {"primitive_cell_Å": ["0.0000 0.0000 -2.9061", "3.8027 -6.5865 0.0000", "-7.6055 0.0000 0.0000"], "supercell_matrix": [[0, 2, 1], [0, 1, -1], [-4, -1, 0]], "nearest_image_Å": 13.2, "means_over_directions_in_r²SCAN": {"optical_permittivity": 4.02, "static_permittivity": 7.75, "mean_longitudinal_optical_phonon_meV": 130}, "masses_of_one_band_and_valley_in_HSE06": {"electron": {"density_of_states": 0.71, "harmonic_mean": 0.47}, "hole": {"density_of_states": 1.0, "harmonic_mean": 0.96}}}, "notes_on_the_results": {"notes_with_values_in_HSE06_unless_they_name_another_method": ["In C_N–O_i(+2), C has left its site.", "This C_N–O_i(+1) lies 0.12 eV above the lowest that was found at that charge, and so is metastable. The level between the two charges' lowest states is at 0.62 eV from the valence band's edge.", "In HSE06, DD-r²SCAN, HISS and r²SCAN the level stops moving along the line before it reaches the conduction band. An excited state, which an extended curve may follow, or other motions could still take it there, so this doesn't show that electrons are captured slowly.", "In DD-r²SCAN the carrier changes its orbital on the defect between the minima. The curves keep to one orbital, so barriers beyond that change are less sure."]}, "run_times": ["HSE06 relaxation and search for lower electronic states in our DFT code, 4 runs (169 atoms): 19 to 24 s each on one H100.", "HSE06 in our DFT code: both charges' relaxations, the points of both curves, and the searches for lower electronic states (169 atoms): 122 s on one H100.", "HSE06 relaxation of the perfect supercell, and band edges in the primitive cell, in our DFT code (168 atoms): 12 s on one H200.", "HSE06 electron–phonon couplings with the band edges in our DFT code (169 atoms): 118 s on one H100.", "DD-r²SCAN in our DFT code: both charges' relaxations, the points of both curves, and the searches for lower electronic states (169 atoms): 182 s on one H100.", "DD-r²SCAN relaxation of the perfect supercell, and band edges in the primitive cell, in our DFT code (168 atoms): 16 s on one H200.", "HISS in our DFT code: both charges' relaxations, the points of both curves, and the searches for lower electronic states (169 atoms): 179 s on one H100.", "HISS relaxation of the perfect supercell, and band edges in the primitive cell, in our DFT code (168 atoms): 27 s on one H200.", "r²SCAN in our DFT code: both charges' relaxations, the points of both curves, and the searches for lower electronic states (169 atoms): 597 s on 32 vCPUs (AMD EPYC 9755).", "r²SCAN relaxation of the perfect supercell, and band edges in the primitive cell, in our DFT code (168 atoms): 9 s on 32 vCPUs (AMD EPYC)."]}